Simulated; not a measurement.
{"formula": "C11H9CdN7O4", "space_group": "P-1", "property": "relaxed structure and formation energy", "method": {"name": "r²SCAN+rVV10", "program": "dft", "known_error": "On molecular and organic crystals with hydrogen in our tests, none with a Hubbard U, it put 14 formation energies 0.1 eV per atom below their measured enthalpies, and made volumes 5% too small, on average. Its competing phases and elements may have used any of our builds. Put on one zero, their energies agreed within 0.13 meV per atom in nine of ten, but about one magnetic run in fifty ended in another state."}, "notes": ["The hull is built from a list of measured and predicted phases of these elements, in the same method. Most of those were relaxed by a learned potential and then loosely by DFT, which in a few left the potential's cell as it was.", "The formation energy leaves out zero-point energy, which matters with so much hydrogen.", "The cohesive energy is relative to free atoms, and not to free molecules.", "An organic compound can lie far above the hull and still keep, since its bonds change only over high barriers.", "The groups are judged by their atoms' distances, and leave out bonds to metals.", "A label such as C1 counts that element's sites, in the structure's order.", "The formation energy is relative to hcp Cd, graphite, O₂ molecules, N₂ molecules and H₂ molecules.", "Our list of phases has no other structure of this formula, so none was compared.", "In a crystal of molecules, the gap in r²SCAN+rVV10 was typically 35 to 45% narrower than by G₀W₀ in our tests."], "values": {"formation_energy_eV_per_atom": -0.07, "energy_above_hull_meV_per_atom": 406, "cohesive_energy_eV_per_atom": 4.82, "band_gap_eV": 3.0, "gap_is_direct": false, "least_direct_gap_eV": 3.06, "density_g_per_cm3": 2.11, "volume_Å3_per_atom": 10.2, "magnetic_order": "none", "covalent_groups_of_non_metals_per_formula_unit": {"C11H9N5": 1, "NO2": 2}, "dimensions_of_bonding": 0, "is_polar": false, "nearest_neighbours_Å": {"C–H": 1.08, "O–N": 1.23, "C–N": 1.33, "N–N": 1.35, "Cd–O": 2.3}, "neighbours": {"Cd": "5 O at 2.30 to 2.59 Å and 3 N (1 at 2.34, 1 at 2.43 and 1 at 2.44 Å) [2 more N at 2.87 to 2.89 Å]", "C1, C2, C6 and C9": "1 H at 1.08 Å, 1 N at 1.33 to 1.36 Å and 1 C at 1.37 to 1.41 Å (N–C–C 107 to 111°)", "C3, C5, C7, C8 and C10": "1 H at 1.08 Å and 2 C at 1.37 to 1.41 Å (C–C–C 105 to 121°)", "C4 and C11": "2 N at 1.33 to 1.40 Å and 1 C at 1.39 Å", "O1, O2 and O4": "1 N at 1.23 to 1.26 Å and 1 Cd at 2.39 to 2.59 Å (N–O–Cd 91 to 99°)", "O3": "1 N at 1.28 Å and 2 Cd at 2.30 and 2.55 Å", "N1 and N7": "1 C at 1.33 Å, 1 N at 1.35 to 1.36 Å (C–N–N 105 to 106°) and 1 Cd at 2.34 to 2.44 Å", "N2 and N4": "2 O at 1.23 to 1.28 Å (114° apart)", "N3 and N6": "1 N at 1.35 to 1.36 Å and 2 C at 1.36 to 1.40 Å", "N5": "2 C at 1.33 Å (119° apart) and 1 Cd at 2.43 Å", "H1, H2, H3, H4, H5, H6, H7, H8 and H9": "1 C at 1.08 Å"}, "shortest_distances_of_other_pairs_Å": {"Cd–Cd": 3.81}, "lowest_mixture_of_other_formulas": [{"formula": "C3H6N6", "space_group": "P2_1/c", "share_of_atoms": 0.469, "formation_energy_eV_per_atom": -0.23}, {"formula": "C", "share_of_atoms": 0.203}, {"formula": "NH4CH2O2N", "space_group": "Ibam", "share_of_atoms": 0.172, "formation_energy_eV_per_atom": -0.731, "structure_is_from": "the Materials Project"}, {"formula": "CdCO3", "space_group": "R-3c", "share_of_atoms": 0.156, "formation_energy_eV_per_atom": -1.547, "structure_is_from": "the Materials Project"}], "energy_above_that_mixture_meV_per_atom": 406}, "structure": {"cell": {"a": 7.613, "b": 9.521, "c": 10.593, "alpha": 111.08, "beta": 89.76, "gamma": 112.7}, "sites": [["Cd", "2i", 0.1389, 0.1993, 0.1548], ["C", "2i", 0.0637, 0.4191, 0.8427], ["C", "2i", 0.2043, 0.6915, 0.9355], ["C", "2i", 0.2312, 0.5486, 0.9199], ["C", "2i", 0.2431, 0.5955, 0.2546], ["C", "2i", 0.2617, 0.6712, 0.6129], ["C", "2i", 0.2657, 0.5206, 0.5875], ["C", "2i", 0.3437, 0.7662, 0.302], ["C", "2i", 0.3838, 0.2694, 0.6212], ["C", "2i", 0.4353, 0.788, 0.7006], ["C", "2i", 0.4662, 0.1682, 0.6362], ["C", "2i", 0.4989, 0.5627, 0.331], ["O", "2i", 0.0291, 0.1563, 0.3552], ["O", "2i", 0.1085, 0.9714, 0.2251], ["O", "2i", 0.1972, 0.0239, 0.961], ["O", "2i", 0.3219, 0.264, 0.9619], ["N", "2i", 0.0324, 0.6535, 0.8722], ["N", "2i", 0.05, 0.025, 0.3351], ["N", "2i", 0.0531, 0.514, 0.1849], ["N", "2i", 0.2991, 0.119, 0.9036], ["N", "2i", 0.3178, 0.4967, 0.2699], ["N", "2i", 0.4349, 0.5514, 0.6574], ["N", "2i", 0.4601, 0.2846, 0.273], ["H", "2i", 0.018, 0.2872, 0.8086], ["H", "2i", 0.1501, 0.6961, 0.5756], ["H", "2i", 0.1671, 0.3961, 0.524], ["H", "2i", 0.2345, 0.2186, 0.576], ["H", "2i", 0.3001, 0.82, 0.9886], ["H", "2i", 0.2778, 0.843, 0.2877], ["H", "2i", 0.3557, 0.5411, 0.9597], ["H", "2i", 0.3786, 0.0366, 0.6013], ["H", "2i", 0.4867, 0.9207, 0.7476]], "relaxed_in": "r²SCAN+rVV10", "before_relaxation": {"source": "a measured one from the Crystallography Open Database", "space_group": "P-1", "cell": {"a": 7.762, "b": 9.552, "c": 10.967, "alpha": 110.28, "beta": 90.62, "gamma": 112.16}, "sites": [["Cd", "2i", 0.1491, 0.2002, 0.1578], ["C", "2i", 0.0554, 0.4211, 0.8411], ["C", "2i", 0.1898, 0.6888, 0.9306], ["C", "2i", 0.218, 0.5479, 0.9151], ["C", "2i", 0.248, 0.5932, 0.2536], ["C", "2i", 0.2636, 0.6713, 0.6144], ["C", "2i", 0.2699, 0.5239, 0.5885], ["C", "2i", 0.344, 0.7602, 0.2989], ["C", "2i", 0.3897, 0.2735, 0.6234], ["C", "2i", 0.43, 0.7853, 0.7004], ["C", "2i", 0.4713, 0.1747, 0.639], ["C", "2i", 0.4985, 0.5614, 0.3302], ["O", "2i", 0.039, 0.1652, 0.35], ["O", "2i", 0.1123, 0.9775, 0.2337], ["O", "2i", 0.1893, 0.03, 0.9671], ["O", "2i", 0.3294, 0.2661, 0.9735], ["N", "2i", 0.0215, 0.653, 0.8697], ["N", "2i", 0.0536, 0.0335, 0.3363], ["N", "2i", 0.0612, 0.5131, 0.1858], ["N", "2i", 0.2944, 0.1222, 0.9126], ["N", "2i", 0.3212, 0.4943, 0.2693], ["N", "2i", 0.4346, 0.5526, 0.658], ["N", "2i", 0.466, 0.2854, 0.2723], ["H", "2i", 0.0291, 0.3105, 0.8142], ["H", "2i", 0.1685, 0.692, 0.5817], ["H", "2i", 0.1793, 0.4227, 0.5338], ["H", "2i", 0.265, 0.2311, 0.5835], ["H", "2i", 0.2781, 0.7945, 0.9778], ["H", "2i", 0.2875, 0.8264, 0.2883], ["H", "2i", 0.3247, 0.5419, 0.9481], ["H", "2i", 0.4016, 0.0623, 0.6074], ["H", "2i", 0.4636, 0.8974, 0.7345]]}}, "measured": ["Measured at 298 K: a = 7.762 Å, b = 9.552 Å, c = 10.967 Å, α = 110.28°, β = 90.62° and γ = 112.16° (Sun et al., Acta Crystallographica E, 2009; COD 2223901). The relaxed volume is 6.3% smaller. In the measured cell, the relaxed fractional coordinates put every atom but H within 0.14 Å of its measured place, and every H within 0.28 Å. A measured place of H is often rough, above all where it was found with X-rays, which hardly see H and put it too near the atom that it is bonded to."], "notes_on_the_results": {"notes": ["DFT reaches this structure both by itself and after a learned potential has taken the relaxation's first steps. No distortion of lower symmetry was looked for, except any that an order of spins or orbitals brings, so the crystal may be unstable against one.", "Its volume ends 6% smaller than in the measured structure from which it began. The calculation leaves out thermal and zero-point expansion.", "Through its 5 O, Cd shares an edge with 1 Cd. That count leaves out C and N.", "The strongest bonds, judged by their lengths, form separate Cd₂C₂₂O₈N₁₄H₁₈ groups, and the shortest contact between those is O–H at 2.16 Å. Between atoms other than H it is C–O at 3.17 Å.", "No moments survive from a start with parallel spins.", "The band gap is indirect, from the zone-boundary point k = (0, 0.5, −0.5) to a point near k = (−0.45, 0.1, 0.25). The least direct gap lies at a point near k = (0.03, −0.26, 0.43). Here k is in the reciprocal axes of the conventional cell."]}, "run_times": {"relaxation_and_ground_state": ["The learned potential PET-MAD, first guess at the structure, which DFT may not use (64 atoms): 59 s on 4 vCPUs (AMD EPYC).", "r²SCAN+rVV10 single point, 2 runs (64 atoms, 18 k-points, spin-polarised): 15 to 21 s each on 16 vCPUs.", "r²SCAN+rVV10 relaxation, 5 runs (64 atoms): from 18 s (12 k-points, 11 steps) to 46 s (18 k-points, 13 steps) on 16 vCPUs, summing to 2.5 min.", "r²SCAN+rVV10 single point with band energies, 3 runs (64 atoms, 18 k-points): from 23 s (bands at 68 k-points) to 64 s (bands at 94 k-points) on 16 vCPUs, summing to 2.2 min.", "Together these used 89 vCPU-minutes."]}}